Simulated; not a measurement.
{"formula": "LaHI2", "space_group": "R3m", "property": "one free layer's structure and bands, and the energy to peel it off the crystal", "method": {"name": "r²SCAN+rVV10, with HSE06 for the gap that is marked so", "program": "dft", "known_error": "In our tests its exfoliation energies lay within the wide scatter of measurements for three crystals and 35% under the one measurement for a fourth, the gaps of 11 monolayers were on average a fifth narrower than tunnelling spectra give on a substrate (which itself narrows them), and the ionisation energies of three dichalcogenides were within 0.15 eV of the usual values on a substrate, so that with the narrow gaps their affinities came out 0.4 to 0.6 eV too large, while wide-gap BN's ionisation energy was 1.5 eV too small. Those tests were all without HSE06."}, "notes": ["The layer's other figures leave out spin–orbit coupling.", "The shortest contact between the crystal's layers is I–I.", "The layer was relaxed with about 14 Å of vacuum between its images, keeping its symmetry, and wasn't tested for distortions or unstable vibrations. Its cell is converged to about 0.3% by its stress, with any steps made between relaxations in fixed cells.", "The space group and the ground state are the bulk crystal's, as are the sizes of the errors in the later notes, though their warnings about the method hold for the layer too.", "The remaining notes are on the crystal's structure and ground state.", "The gap of a halide in r²SCAN+rVV10 is typically 25 to 35% too narrow, by our tests.", "With spin–orbit coupling a gap in r²SCAN+rVV10 is usually too narrow, so it needn't be nearer the real one than the gap without."], "caution": "Some of these results are doubtful; see the notes after them.", "values": {"exfoliation_energy_meV_per_Å2": 13.6, "exfoliation_energy_meV_per_atom": 52, "layer_band_gap_eV": 3.53, "layer_gap_is_direct": false, "layer_least_direct_gap_eV": 3.64, "layer_valence_top_at": "a point 0.2 of the way from Γ to K", "layer_conduction_bottom_at": "Γ", "layer_band_gap_hse06_eV": 4.25, "layer_band_gap_with_spin_orbit_eV": 3.38, "layer_ionisation_energy_eV": 6.78, "layer_electron_affinity_eV": 3.25, "layer_magnetic_order": "none", "layer_thickness_between_outermost_nuclei_Å": 4.36, "layer_strain_when_freed_percent": 0.0, "layer_spacing_in_the_crystal_Å": 7.79, "shortest_contact_between_layers_Å": 4.2}, "structure": {"free_layer": {"layer_group_in_its_standard_setting": "p-6m2", "cell": {"a": 4.214, "b": 4.214, "gamma": 120.0}, "columns": ["element", "x", "y", "height_Å"], "atoms": [["La", 0.0, 0.0, 0.0], ["H", 0.3333, 0.6667, 0.0], ["I", 0.6667, 0.3333, -2.182], ["I", 0.6667, 0.3333, 2.182]], "relaxed_in": "r²SCAN+rVV10"}, "bulk_crystal": {"cell": {"a": 4.214, "c": 23.373}, "sites": [["La", "3a", 0, 0, 0], ["H", "3a", 0, 0, 0.3333], ["I", "3a", 0, 0, 0.5733], ["I", "3a", 0, 0, 0.76]], "relaxed_in": "r²SCAN+rVV10", "starting_structure": "a calculated one from the Open Quantum Materials Database"}}, "ground_state": {"method": "r²SCAN+rVV10", "program": "dft", "energy_above_hull_meV_per_atom": 0, "magnetic_order": "none"}, "notes_on_the_results": {"notes": ["Where the edges lie is less sure than the gap, since other valleys may come close.", "In HSE06, by the DFT code, at the same positions and without spin–orbit coupling, the layer's gap is 4.25 eV, indirect by 0.12 eV. The crystal's gap in HSE06 is 4.01 eV.", "In the DFT code's r²SCAN+rVV10, the layer's gap is 3.38 eV with spin–orbit coupling and 3.53 eV without."]}, "run_times": {"this_property": ["r²SCAN+rVV10 single point, 5 runs (4 atoms): from 6 s (36 k-points, cell with vacuum) to 13 s (144 k-points) on 4 vCPUs (Intel Xeon), summing to 45 s.", "r²SCAN+rVV10 relaxation in a fixed cell, 2 runs (4 atoms, 36 k-points, cell with vacuum): 7 s (2 steps) and 13 s (4 steps) on 4 vCPUs (Intel Xeon).", "r²SCAN+rVV10 single point with band energies, 7 runs (4 atoms, 36 k-points, cell with vacuum): from 6 s (bands at 5 k-points) to 17 s (bands at 47 k-points) on 4 vCPUs (Intel Xeon), summing to 81 s.", "HSE06 single point with band energies, 3 runs (4 atoms): from 4 s (49 k-points, bands at 1 k-point) to 12 s (49 k-points, bands at 2 k-points) on 16 vCPUs, summing to 27 s.", "r²SCAN+rVV10+SOC single point with band energies (4 atoms, 50 k-points, bands at 12 k-points, cell with vacuum): 23 s on 4 vCPUs (Intel Xeon).", "r²SCAN+rVV10+SOC single point with band energies (4 atoms, 50 k-points, with a search for the band edges over many further k-points, cell with vacuum): 8 s on 16 vCPUs (Intel Xeon).", "Together these used 21 vCPU-minutes."]}}